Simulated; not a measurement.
{"material": "Cd on GaN(000-1)", "family": "contacts to nitride semiconductors", "design": {"semiconductor": "GaN", "face": "(000-1)", "contact": "Cd"}, "name": "Cd on GaN(000-1)", "semiconductor": "GaN", "semiconductor_face": "(000-1)", "contact": "Cd", "contact_structure": "hcp", "contact_space_group": "P6_3/mmc", "spin": "none, so any magnetic order is left out", "terminating_element": null, "segregated_element": null, "method": "Periodic cells of alternating semiconductor and contact, each with two interfaces and its own orientation of the contact, which takes the strain. The learned potential PET-MAD chose each cell's endings and arrangement. Our DFT code then relaxed all but the semiconductor's middle in r²SCAN (PAW, 480 eV). A barrier joins r²SCAN's Fermi level to the bulk's HSE06 band edges through the electrostatic potential in that middle, with spin–orbit coupling in the valence edge. It is the named face's, and the interface energy is the mean of that face's and the opposite one's. The interface energy is against the bulk semiconductor and the strained contact, whose strain energy is the learned potential's, at the chemical potentials given, which are in the middle of any range that is left free, and against the pure element for any added atoms. That with no reservoir has each cell at the potentials that favour it least, of those that the two crystals allow. A relaxation has settled once its forces are under 0.12 eV/Å and the next step promises under 0.03 eV, or once they are under 0.35 eV/Å and two steps have gained under 0.03 eV.", "check_against_measurements": {"summary": "This method failed its comparison with measurements on such contacts. Against published electron barriers of 13 contacts on GaN and AlN, it was 1.16 eV off (root mean square), though studies of n-type and p-type layers differ by more than that among themselves. Within one study, the difference between two contacts was 1.00 eV off, which is worse than the 0.42 eV of predicting none. AlGaN₂, BN, most compounds and interface energies are unchecked. That comparison came before the search was made to favour stoichiometric faces, and a rerun of most of its cases was still worse than predicting none. The calculated gaps of GaN and AlN are 3.15 and 5.61 eV, against a measured 3.43 (Liu et al., MRS Proceedings) and 6.02 (Physical Review B 82, 075208, 2010). So these values are this method's, and aren't known to be a real contact's.", "properties": {}}, "notes": ["on this polar face the barrier is rough, as the potential's slope in the semiconductor's middle is followed in a straight line to the face", "every interface is clean and at 0 K; the search lets the outer 3 to 4 Å of each crystal mix, which for a reactive metal can take up most or all of the contact, as that may be only 11 Å thick", "the search is short and can miss the lowest arrangement, and the barriers have no image lowering or band bending", "the k-mesh is shifted to leave out the zone's centre, so states at a band's very edge aren't sampled; a negative barrier means that the Fermi level lies in the band, and its size is rough", "VASP supplied the band edges' small steps from the k-mesh to the true extrema, and the spin–orbit shift", "in choosing the cells, any more or less N than a stoichiometric face has was priced at whichever end of the semiconductor's range of chemical potentials favours it least", "the search could add or remove outer atoms, so the element that meets the contact needn't be the one that usually ends this face"], "caution": "Some of these results are doubtful; see the notes after them.", "electron_barrier_eV": 2.12, "hole_barrier_eV": 1.03, "hse06_band_gap_eV": 3.15, "interface_energy_J_per_m2": 0.98, "interface_energy_with_no_reservoir_J_per_m2": 0.98, "values_are": "means over the cells", "cells_without_a_result": 0, "barrier_standard_error_eV": 0.19, "barrier_standard_error_is": "from the 0.27 eV by which such a contact's cells usually scatter", "chemical_potentials_against_the_elements_eV": {"Ga": -0.65, "N": -0.65, "Cd": 0.0}, "cells": [{"contact_face": "(0001)", "contact_strains_percent": [-5.2, -5.2], "area_angstrom2": 61.6, "formula": "Cd55Ga63N63", "electron_barrier_eV": 2.12, "hole_barrier_eV": 1.04, "interface_energy_J_per_m2": 1.13, "rough_electron_barrier_at_the_opposite_face_eV": 0.45, "k_mesh": [4, 4, 1], "largest_force_eV_per_angstrom": 0.09, "relaxation_settled": true, "thickest_mixed_layer_angstrom": 0.0, "contact_atoms": 55, "contact_atoms_over_3.6_angstrom_from_the_semiconductors": 41, "structure_from_the_learned_potential": {"lattice_angstrom": [[6.377, 5.523, 0.0], [-7.971, 2.761, 0.0], [2.506, -1.625, 43.81]], "species": ["Cd", "Cd", "Cd", "Cd", "Cd", "Cd", "Cd", "Cd", "Cd", "Cd", "Cd", "Cd", "Cd", "Cd", "Cd", "Cd", "Cd", "Cd", "Ga", "Ga", "N", "Ga", "Ga", "N", "N", "Ga", "N", "Ga", "N", "N", "N", "Ga", "Ga", "Ga", "Ga", "Ga", "Ga", "N", "Ga", "N", "N", "N", "N", "N", "N", "Ga", "Ga", "Ga", "Ga", "Ga", "Ga", "Ga", "Ga", "N", "N", "N", "N", "N", "N", "N", "Ga", "Ga", "Ga", "Ga", "Ga", "Ga", "Ga", "N", "N", "N", "N", "N", "N", "N", "Ga", "Ga", "Ga", "Ga", "Ga", "Ga", "Ga", "N", "N", "N", "N", "N", "N", "N", "Ga", "Ga", "Ga", "Ga", "Ga", "Ga", "Ga", "N", "N", "N", "N", "N", "N", "N", "Ga", "Ga", "Ga", "Ga", "Ga", "Ga", "Ga", "N", "N", "N", "N", "N", "N", "N", "Ga", "Ga", "Ga", "Ga", "Ga", "Ga", "Ga", "N", "N", "N", "N", "N", "N", "N", "Ga", "Ga", "Ga", "Ga", "Ga", "Ga", "Ga", "N", "N", "N", "N", "N", "N", "N", "Cd", "Cd", "Cd", "Cd", "Cd", "Cd", "Cd", "Cd", "Cd", "Cd", "Cd", "Cd", "Cd", "Cd", "Cd", "Cd", "Cd", "Cd", "Cd", "Cd", "Cd", "Cd", "Cd", "Cd", "Cd", "Cd", "Cd", "Cd", "Cd", "Cd", "Cd", "Cd", "Cd", "Cd", "Cd", "Cd", "Cd"], "cartesian_positions_angstrom": [[0.791, 5.711, -17.389], [0.977, 2.305, -17.878], [-4.105, 4.25, -17.748], [3.359, 4.567, -17.246], [-1.861, 6.599, -17.288], [5.458, 6.423, -15.915], [0.227, 8.461, -15.97], [-1.372, 3.799, -16.396], [2.795, 7.273, -15.969], [1.413, 3.654, -15.196], [-3.374, 5.55, -14.952], [-1.703, 7.63, -13.485], [1.118, 6.889, -13.419], [-5.365, 4.495, -13.192], [-0.171, 2.122, -13.161], [-0.826, 4.893, -13.519], [-2.919, 2.914, -13.271], [3.372, 5.013, -13.43], [0.015, 5.526, -10.756], [-1.58, 2.762, -10.706], [3.17, 3.682, -10.058], [-4.794, 2.768, -10.736], [-0.008, 0.026, -10.754], [-1.58, 6.452, -10.073], [-6.383, 3.651, -10.027], [1.595, 2.712, -10.744], [0.024, 3.687, -10.083], [-3.19, 5.523, -10.42], [-3.187, 3.668, -10.038], [1.601, 6.445, -10.081], [-1.607, 0.922, -10.064], [3.193, 5.526, -10.774], [0.009, 3.679, -8.101], [-1.572, 6.452, -8.066], [-3.185, 3.655, -8.045], [-6.378, 3.669, -8.08], [1.598, 6.441, -8.101], [1.591, 2.75, -7.465], [-1.594, 0.912, -8.1], [-3.185, 5.52, -7.491], [3.186, 5.524, -7.468], [-7.977, 2.759, -7.46], [0.008, 5.516, -7.476], [-4.784, 2.751, -7.462], [-1.579, 2.753, -7.472], [3.168, 3.689, -8.063], [-4.784, 2.76, -5.496], [-3.188, 5.524, -5.499], [-1.59, 2.761, -5.502], [0.005, 5.52, -5.504], [-0.002, 0.001, -5.495], [1.59, 2.758, -5.496], [3.186, 5.524, -5.5], [-6.377, 3.679, -4.878], [3.187, 3.679, -4.884], [-3.187, 3.684, -4.884], [-1.592, 6.438, -4.885], [-1.599, 0.922, -4.879], [-0.0, 3.682, -4.879], [1.595, 6.442, -4.878], [-6.377, 3.682, -2.917], [3.188, 3.682, -2.917], [-3.188, 3.682, -2.917], [-1.594, 6.443, -2.917], [-1.594, 0.92, -2.917], [0.0, 3.682, -2.917], [1.594, 6.443, -2.917], [-4.783, 2.761, -2.277], [-3.188, 5.522, -2.277], [-1.594, 2.761, -2.277], [0.0, 5.522, -2.277], [0.0, 0.0, -2.277], [1.594, 2.761, -2.277], [3.188, 5.522, -2.277], [-4.783, 2.761, -0.32], [-3.188, 5.522, -0.32], [-1.594, 2.761, -0.32], [0.0, 5.522, -0.32], [0.0, 0.0, -0.32], [1.594, 2.761, -0.32], [3.188, 5.522, -0.32], [-6.377, 3.682, 0.32], [3.188, 3.682, 0.32], [-3.188, 3.682, 0.32], [-1.594, 6.443, 0.32], [-1.594, 0.92, 0.32], [0.0, 3.682, 0.32], [1.594, 6.443, 0.32], [-6.377, 3.682, 2.277], [3.188, 3.682, 2.277], [-3.188, 3.682, 2.277], [-1.594, 6.443, 2.277], [-1.594, 0.92, 2.277], [0.0, 3.682, 2.277], [1.594, 6.443, 2.277], [-4.783, 2.761, 2.917], [-3.188, 5.522, 2.917], [-1.594, 2.761, 2.917], [0.0, 5.522, 2.917], [0.0, 0.0, 2.917], [1.594, 2.761, 2.917], [3.188, 5.522, 2.917], [-4.782, 2.764, 4.874], [-3.188, 5.525, 4.874], [-1.594, 2.764, 4.874], [0.001, 5.524, 4.873], [0.0, 0.002, 4.874], [1.595, 2.763, 4.874], [3.189, 5.525, 4.874], [-6.378, 3.683, 5.505], [3.188, 3.683, 5.505], [-3.189, 3.684, 5.506], [-1.594, 6.444, 5.505], [-1.594, 0.923, 5.504], [-0.0, 3.683, 5.506], [1.594, 6.445, 5.504], [-1.595, 0.924, 7.464], [-0.0, 3.685, 7.466], [-6.377, 3.684, 7.466], [-3.188, 3.685, 7.466], [-1.593, 6.445, 7.465], [1.594, 6.447, 7.464], [3.188, 3.684, 7.466], [-4.783, 2.764, 8.09], [3.187, 5.526, 8.087], [-3.189, 5.527, 8.089], [0.001, 5.526, 8.093], [6.374, 5.524, 8.089], [1.592, 2.763, 8.09], [-1.594, 2.764, 8.092], [-4.779, 2.766, 10.053], [3.186, 5.532, 10.046], [-3.185, 5.533, 10.052], [6.371, 5.521, 10.05], [-1.589, 2.767, 10.056], [1.59, 2.765, 10.052], [0.006, 5.527, 10.058], [-3.186, 3.693, 10.655], [-6.38, 3.682, 10.652], [1.598, 6.452, 10.666], [3.183, 3.688, 10.648], [-1.591, 6.445, 10.666], [0.002, 3.685, 10.67], [-1.596, 0.924, 10.666], [-3.142, 3.726, 12.851], [-6.442, 3.614, 12.831], [-1.522, 6.429, 12.882], [3.155, 3.741, 12.843], [-1.639, 0.898, 12.87], [-0.022, 3.709, 12.894], [1.628, 6.449, 12.885], [-4.968, 4.524, 15.035], [0.055, 1.692, 15.148], [4.794, 4.307, 15.121], [0.188, 5.524, 15.154], [-3.08, 2.092, 15.183], [2.427, 4.074, 16.928], [1.595, 6.968, 17.471], [-1.321, 6.706, 17.317], [-3.437, 4.391, 17.378], [-0.607, 3.584, 17.219], [-6.455, 3.91, 17.9], [-1.734, 0.665, 17.405], [0.351, 6.396, 21.008], [5.832, 4.853, 20.054], [-1.757, 4.85, 19.719], [3.04, 5.735, 19.984], [3.69, 3.027, 21.018], [-4.097, 3.029, 20.057], [1.158, 3.718, 19.602], [1.277, 1.199, 21.325], [-1.197, 2.105, 20.079], [-4.826, 2.593, 23.082], [0.355, 0.773, 24.779], [-0.486, 6.291, 24.126], [-1.979, 1.685, 23.035], [4.89, 4.457, 23.352], [-2.603, 4.402, 23.615], [2.223, 5.448, 23.945], [2.481, 2.598, 23.849], [0.075, 3.735, 22.545]]}, "structure_relaxed_in_r2scan": {"lattice_angstrom": [[6.377, 5.523, 0.0], [-7.971, 2.761, 0.0], [2.415, -1.575, 43.83]], "species": ["Cd", "Cd", "Cd", "Cd", "Cd", "Cd", "Cd", "Cd", "Cd", "Cd", "Cd", "Cd", "Cd", "Cd", "Cd", "Cd", "Cd", "Cd", "Ga", "Ga", "N", "Ga", "Ga", "N", "N", "Ga", "N", "Ga", "N", "N", "N", "Ga", "Ga", "Ga", "Ga", "Ga", "Ga", "N", "Ga", "N", "N", "N", "N", "N", "N", "Ga", "Ga", "Ga", "Ga", "Ga", "Ga", "Ga", "Ga", "N", "N", "N", "N", "N", "N", "N", "Ga", "Ga", "Ga", "Ga", "Ga", "Ga", "Ga", "N", "N", "N", "N", "N", "N", "N", "Ga", "Ga", "Ga", "Ga", "Ga", "Ga", "Ga", "N", "N", "N", "N", "N", "N", "N", "Ga", "Ga", "Ga", "Ga", "Ga", "Ga", "Ga", "N", "N", "N", "N", "N", "N", "N", "Ga", "Ga", "Ga", "Ga", "Ga", "Ga", "Ga", "N", "N", "N", "N", "N", "N", "N", "Ga", "Ga", "Ga", "Ga", "Ga", "Ga", "Ga", "N", "N", "N", "N", "N", "N", "N", "Ga", "Ga", "Ga", "Ga", "Ga", "Ga", "Ga", "N", "N", "N", "N", "N", "N", "N", "Cd", "Cd", "Cd", "Cd", "Cd", "Cd", "Cd", "Cd", "Cd", "Cd", "Cd", "Cd", "Cd", "Cd", "Cd", "Cd", "Cd", "Cd", "Cd", "Cd", "Cd", "Cd", "Cd", "Cd", "Cd", "Cd", "Cd", "Cd", "Cd", "Cd", "Cd", "Cd", "Cd", "Cd", "Cd", "Cd", "Cd"], "cartesian_positions_angstrom": [[0.786, 5.614, -17.442], [0.924, 2.381, -17.831], [-4.105, 4.328, -17.623], [3.414, 4.569, -17.263], [-1.797, 6.641, -17.257], [5.457, 6.483, -15.892], [0.229, 8.505, -15.908], [-1.353, 3.877, -16.284], [2.749, 7.243, -16.014], [1.537, 3.703, -15.144], [-3.315, 5.724, -14.835], [-1.58, 7.746, -13.5], [1.243, 7.09, -13.326], [-5.288, 4.604, -13.12], [-0.098, 2.236, -13.116], [-0.626, 5.035, -13.558], [-2.774, 3.129, -13.357], [3.526, 5.34, -13.459], [-0.013, 5.494, -10.765], [-1.607, 2.721, -10.734], [3.149, 3.661, -10.052], [-4.829, 2.74, -10.745], [-0.042, -0.0, -10.792], [-1.611, 6.422, -10.091], [-6.415, 3.623, -10.028], [1.581, 2.686, -10.751], [-0.006, 3.656, -10.084], [-3.223, 5.491, -10.447], [-3.208, 3.635, -10.054], [1.573, 6.413, -10.08], [-1.634, 0.89, -10.065], [3.161, 5.495, -10.799], [-0.009, 3.663, -8.112], [-1.59, 6.437, -8.089], [-3.2, 3.639, -8.064], [-6.395, 3.654, -8.091], [1.583, 6.423, -8.114], [1.575, 2.74, -7.465], [-1.611, 0.895, -8.11], [-3.2, 5.505, -7.491], [3.172, 5.511, -7.463], [-7.991, 2.742, -7.461], [-0.009, 5.503, -7.477], [-4.797, 2.735, -7.462], [-1.597, 2.737, -7.472], [3.154, 3.676, -8.072], [-4.791, 2.748, -5.5], [-3.194, 5.513, -5.508], [-1.596, 2.75, -5.505], [-0.004, 5.512, -5.508], [-0.01, -0.01, -5.501], [1.585, 2.75, -5.502], [3.18, 5.517, -5.502], [-6.384, 3.672, -4.879], [3.184, 3.672, -4.884], [-3.193, 3.673, -4.885], [-1.6, 6.432, -4.883], [-1.601, 0.912, -4.878], [-0.005, 3.674, -4.879], [1.586, 6.433, -4.877], [-6.377, 3.682, -2.917], [3.188, 3.682, -2.917], [-3.188, 3.682, -2.917], [-1.594, 6.443, -2.917], [-1.594, 0.92, -2.917], [0.0, 3.682, -2.917], [1.594, 6.443, -2.917], [-4.783, 2.761, -2.277], [-3.188, 5.522, -2.277], [-1.594, 2.761, -2.277], [0.0, 5.522, -2.277], [0.0, 0.0, -2.277], [1.594, 2.761, -2.277], [3.188, 5.522, -2.277], [-4.783, 2.761, -0.32], [-3.188, 5.522, -0.32], [-1.594, 2.761, -0.32], [0.0, 5.522, -0.32], [0.0, 0.0, -0.32], [1.594, 2.761, -0.32], [3.188, 5.522, -0.32], [-6.377, 3.682, 0.32], [3.188, 3.682, 0.32], [-3.188, 3.682, 0.32], [-1.594, 6.443, 0.32], [-1.594, 0.92, 0.32], [0.0, 3.682, 0.32], [1.594, 6.443, 0.32], [-6.377, 3.682, 2.277], [3.188, 3.682, 2.277], [-3.188, 3.682, 2.277], [-1.594, 6.443, 2.277], [-1.594, 0.92, 2.277], [0.0, 3.682, 2.277], [1.594, 6.443, 2.277], [-4.783, 2.761, 2.917], [-3.188, 5.522, 2.917], [-1.594, 2.761, 2.917], [0.0, 5.522, 2.917], [0.0, 0.0, 2.917], [1.594, 2.761, 2.917], [3.188, 5.522, 2.917], [-4.782, 2.763, 4.877], [-3.188, 5.524, 4.877], [-1.594, 2.763, 4.876], [0.0, 5.524, 4.876], [0.001, 0.001, 4.876], [1.594, 2.763, 4.877], [3.189, 5.524, 4.876], [-6.377, 3.683, 5.503], [3.189, 3.683, 5.502], [-3.188, 3.683, 5.503], [-1.593, 6.445, 5.502], [-1.593, 0.923, 5.5], [0.0, 3.684, 5.503], [1.594, 6.445, 5.501], [-1.593, 0.924, 7.46], [-0.0, 3.685, 7.464], [-6.378, 3.684, 7.464], [-3.186, 3.684, 7.464], [-1.592, 6.445, 7.462], [1.594, 6.446, 7.461], [3.189, 3.684, 7.463], [-4.782, 2.765, 8.085], [3.19, 5.527, 8.083], [-3.186, 5.526, 8.086], [0.002, 5.526, 8.09], [6.375, 5.524, 8.088], [1.594, 2.764, 8.085], [-1.593, 2.762, 8.09], [-4.78, 2.763, 10.048], [3.188, 5.529, 10.044], [-3.182, 5.529, 10.051], [6.371, 5.517, 10.052], [-1.592, 2.761, 10.057], [1.592, 2.764, 10.049], [0.006, 5.526, 10.057], [-3.186, 3.688, 10.654], [-6.381, 3.681, 10.645], [1.602, 6.45, 10.662], [3.187, 3.686, 10.644], [-1.588, 6.442, 10.671], [0.001, 3.682, 10.666], [-1.596, 0.919, 10.672], [-3.188, 3.751, 12.839], [-6.43, 3.63, 12.816], [-1.515, 6.415, 12.882], [3.177, 3.745, 12.825], [-1.63, 0.904, 12.865], [-0.033, 3.714, 12.862], [1.618, 6.478, 12.866], [-5.004, 4.615, 15.028], [0.005, 1.761, 15.122], [4.813, 4.293, 15.12], [0.267, 5.478, 15.141], [-3.068, 2.112, 15.168], [2.522, 4.032, 17.074], [1.581, 6.95, 17.405], [-1.321, 6.629, 17.323], [-3.404, 4.295, 17.32], [-0.549, 3.581, 17.267], [-6.459, 3.889, 17.801], [-1.648, 0.676, 17.398], [0.403, 6.4, 20.98], [5.846, 4.866, 20.061], [-1.751, 4.832, 19.709], [3.028, 5.706, 19.787], [3.736, 3.055, 21.048], [-4.118, 3.042, 19.968], [1.137, 3.66, 19.659], [1.319, 1.169, 21.308], [-1.278, 2.099, 20.295], [-4.764, 2.588, 23.088], [0.304, 0.808, 25.014], [-0.496, 6.355, 24.102], [-1.934, 1.706, 23.278], [4.827, 4.442, 23.478], [-2.623, 4.412, 23.808], [2.175, 5.421, 23.925], [2.388, 2.572, 23.75], [0.026, 3.774, 22.504]]}}, {"contact_face": "(0001)", "contact_strains_percent": [-6.9, -6.9], "area_angstrom2": 26.4, "formula": "Cd24Ga27N27", "electron_barrier_eV": 2.13, "hole_barrier_eV": 1.03, "interface_energy_J_per_m2": 0.83, "rough_electron_barrier_at_the_opposite_face_eV": 0.31, "k_mesh": [6, 6, 1], "largest_force_eV_per_angstrom": 0.078, "relaxation_settled": true, "thickest_mixed_layer_angstrom": 0.0, "contact_atoms": 24, "contact_atoms_over_3.6_angstrom_from_the_semiconductors": 18, "structure_from_the_learned_potential": {"lattice_angstrom": [[4.783, 2.761, 0.0], [-4.783, 2.761, 0.0], [-2.243, -0.097, 44.022]], "species": ["Cd", "Cd", "Cd", "Cd", "Cd", "Cd", "Cd", "Cd", "Ga", "Ga", "N", "N", "N", "Ga", "Ga", "Ga", "Ga", "N", "N", "N", "Ga", "Ga", "Ga", "N", "N", "N", "Ga", "Ga", "Ga", "N", "N", "N", "Ga", "Ga", "Ga", "N", "N", "N", "Ga", "Ga", "Ga", "N", "N", "N", "Ga", "Ga", "Ga", "N", "N", "N", "Ga", "Ga", "Ga", "N", "N", "N", "Ga", "Ga", "Ga", "N", "N", "N", "Cd", "Cd", "Cd", "Cd", "Cd", "Cd", "Cd", "Cd", "Cd", "Cd", "Cd", "Cd", "Cd", "Cd", "Cd", "Cd"], "cartesian_positions_angstrom": [[-3.612, 3.474, -17.318], [-1.248, 4.869, -17.683], [-1.236, 2.183, -16.304], [1.224, 3.45, -16.412], [4.683, 2.72, -14.575], [2.311, 1.356, -13.575], [2.288, 4.118, -13.35], [-0.09, 2.717, -13.353], [1.583, 2.766, -10.79], [-1.59, 2.741, -10.799], [1.612, 0.925, -10.092], [3.172, 3.677, -10.058], [-0.008, 3.661, -10.054], [4.781, 2.754, -10.436], [1.613, 0.928, -8.079], [-1.612, 0.926, -8.066], [-0.003, 3.658, -8.065], [0.003, -0.003, -7.502], [-1.599, 2.757, -7.465], [1.592, 2.756, -7.466], [-1.595, 2.76, -5.489], [0.002, -0.001, -5.505], [1.593, 2.758, -5.489], [-3.191, 3.678, -4.885], [3.19, 3.677, -4.888], [-0.001, 3.683, -4.887], [-3.188, 3.682, -2.917], [3.188, 3.682, -2.917], [0.0, 3.682, -2.917], [-1.594, 2.761, -2.277], [0.0, 0.0, -2.277], [1.594, 2.761, -2.277], [-1.594, 2.761, -0.32], [0.0, 0.0, -0.32], [1.594, 2.761, -0.32], [-3.188, 3.682, 0.32], [3.188, 3.682, 0.32], [0.0, 3.682, 0.32], [-3.188, 3.682, 2.277], [3.188, 3.682, 2.277], [0.0, 3.682, 2.277], [-1.594, 2.761, 2.917], [0.0, 0.0, 2.917], [1.594, 2.761, 2.917], [-1.593, 2.763, 4.872], [0.002, 0.001, 4.872], [1.596, 2.763, 4.872], [-3.188, 3.683, 5.505], [3.19, 3.683, 5.505], [0.001, 3.682, 5.505], [-1.594, 0.923, 7.463], [0.001, 3.685, 7.464], [1.595, 0.924, 7.464], [-0.0, 0.003, 8.091], [1.595, 2.764, 8.092], [-1.594, 2.763, 8.091], [1.594, 2.766, 10.051], [-4.78, 2.766, 10.051], [-1.594, 2.768, 10.05], [-0.0, 3.687, 10.656], [1.595, 0.926, 10.659], [-1.594, 0.926, 10.663], [3.19, 3.693, 12.852], [-0.002, 3.686, 12.857], [1.595, 0.921, 12.861], [-1.6, 2.683, 15.239], [-0.085, 0.031, 15.22], [1.648, 2.796, 15.212], [1.555, 0.933, 17.461], [0.032, 3.683, 17.466], [0.797, 2.304, 20.107], [-1.598, 3.679, 19.931], [3.175, 3.703, 21.206], [0.787, 5.073, 20.046], [0.58, 3.648, 22.903], [3.045, 2.281, 23.99], [-1.755, 2.302, 24.378], [0.691, 0.88, 23.195]]}, "structure_relaxed_in_r2scan": {"lattice_angstrom": [[4.783, 2.761, 0.0], [-4.783, 2.761, 0.0], [-2.468, 0.376, 44.012]], "species": ["Cd", "Cd", "Cd", "Cd", "Cd", "Cd", "Cd", "Cd", "Ga", "Ga", "N", "N", "N", "Ga", "Ga", "Ga", "Ga", "N", "N", "N", "Ga", "Ga", "Ga", "N", "N", "N", "Ga", "Ga", "Ga", "N", "N", "N", "Ga", "Ga", "Ga", "N", "N", "N", "Ga", "Ga", "Ga", "N", "N", "N", "Ga", "Ga", "Ga", "N", "N", "N", "Ga", "Ga", "Ga", "N", "N", "N", "Ga", "Ga", "Ga", "N", "N", "N", "Cd", "Cd", "Cd", "Cd", "Cd", "Cd", "Cd", "Cd", "Cd", "Cd", "Cd", "Cd", "Cd", "Cd", "Cd", "Cd"], "cartesian_positions_angstrom": [[-3.899, 3.278, -17.21], [-1.542, 4.693, -17.925], [-1.548, 1.754, -16.074], [0.747, 3.299, -16.68], [4.827, 2.856, -14.026], [2.411, 1.541, -14.669], [2.348, 4.159, -13.116], [-0.092, 2.861, -13.215], [1.616, 2.809, -10.776], [-1.555, 2.766, -10.796], [1.632, 0.955, -10.112], [3.213, 3.698, -10.025], [0.018, 3.702, -10.037], [4.803, 2.78, -10.572], [1.623, 0.947, -8.109], [-1.581, 0.941, -8.072], [0.016, 3.693, -8.077], [0.028, 0.021, -7.471], [-1.583, 2.783, -7.461], [1.611, 2.774, -7.461], [-1.587, 2.773, -5.498], [0.014, 0.012, -5.503], [1.603, 2.768, -5.498], [-3.179, 3.691, -4.876], [3.199, 3.69, -4.883], [0.009, 3.693, -4.882], [-3.188, 3.682, -2.917], [3.188, 3.682, -2.917], [0.0, 3.682, -2.917], [-1.594, 2.761, -2.277], [0.0, 0.0, -2.277], [1.594, 2.761, -2.277], [-1.594, 2.761, -0.32], [0.0, 0.0, -0.32], [1.594, 2.761, -0.32], [-3.188, 3.682, 0.32], [3.188, 3.682, 0.32], [0.0, 3.682, 0.32], [-3.188, 3.682, 2.277], [3.188, 3.682, 2.277], [0.0, 3.682, 2.277], [-1.594, 2.761, 2.917], [0.0, 0.0, 2.917], [1.594, 2.761, 2.917], [-1.594, 2.76, 4.879], [-0.0, -0.002, 4.879], [1.594, 2.76, 4.88], [-3.188, 3.68, 5.505], [3.188, 3.68, 5.505], [-0.0, 3.68, 5.505], [-1.595, 0.917, 7.468], [-0.001, 3.678, 7.469], [1.594, 0.917, 7.469], [-0.001, -0.004, 8.092], [1.594, 2.758, 8.092], [-1.595, 2.757, 8.095], [1.592, 2.755, 10.058], [-4.781, 2.755, 10.059], [-1.595, 2.76, 10.063], [-0.0, 3.677, 10.667], [1.594, 0.917, 10.668], [-1.595, 0.915, 10.667], [3.185, 3.681, 12.851], [0.042, 3.676, 12.863], [1.54, 0.916, 12.864], [-1.603, 2.676, 15.217], [-0.078, 0.014, 15.206], [1.665, 2.788, 15.237], [1.567, 0.876, 17.451], [-0.038, 3.652, 17.455], [0.756, 2.265, 20.095], [-1.64, 3.635, 19.972], [3.141, 3.64, 21.156], [0.743, 5.029, 19.988], [0.714, 3.662, 22.963], [3.171, 2.26, 24.141], [-1.617, 2.275, 24.117], [0.832, 0.886, 22.955]]}}], "notes_on_the_results": {"notes": ["in cells 1 and 2 the thin contact has sheared, changed its structure or lost its order, as most atoms in its middle have left its crystal's sites, and the interface energy includes what that gained"]}, "run_times": ["structure search with the learned potential PET-MAD, 2 runs (78 to 181 atoms): 442 to 851 s each on 16 vCPUs (AMD EPYC).", "r²SCAN relaxation in our DFT code, 2 runs (78 to 181 atoms): 262 to 264 s each on 16 vCPUs (AMD EPYC).", "r²SCAN single point in our DFT code (181 atoms): 2,615 s on 16 vCPUs (AMD EPYC).", "r²SCAN single point in our DFT code (78 atoms): 102 s on 16 vCPUs (AMD EPYC)."]}